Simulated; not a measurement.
{"formula": "Sr3Al2Ge2", "space_group": "Immm", "property": "Raman spectrum", "method": {"name": "harmonic modes at Γ, from force constants by perturbation theory in r²SCAN", "program": "The DFT code, with our own scripts for the modes and their symmetries", "known_error": "In our tests on 8 metals, half of 23 measured Raman lines were met within 2.1%, but three were 13 to 15% off."}, "notes": ["Only a few kinds of bond are examined in naming a mode's motion, so it may also stretch others.", "The lines' areas aren't calculated.", "The k-points can move a metal's low modes far: in our tests a denser mesh raised one by half in one metal, and made a large imaginary one real in another."], "caution": "Some of these results are doubtful; see the notes after them.", "structure": {"cell": {"a": 4.234, "b": 4.87, "c": 19.234}, "sites": [["Sr", "2a", 0, 0, 0], ["Sr", "4j", 0.5, 0, 0.1844], ["Al", "4i", 0, 0, 0.4336], ["Ge", "4j", 0.5, 0, 0.3595]], "relaxed_in": "r²SCAN", "starting_structure": "a calculated one from the Materials Project"}, "values": {"lines_allowed_by_symmetry": 9, "strongest_line_cm-1": null, "strongest_line_percent_of_area": null, "strongest_line_efficiency_1e-9_per_cm_per_sr": null, "total_efficiency_1e-9_per_cm_per_sr": null, "lines": [{"frequency_cm-1": 67, "symmetry": "B3g", "kinetic_energy_and_motion": "Ge 67%, Sr 29%"}, {"frequency_cm-1": 73, "symmetry": "B2g", "kinetic_energy_and_motion": "Sr 72%, Ge 24%"}, {"frequency_cm-1": 118, "symmetry": "Ag", "kinetic_energy_and_motion": "Sr 93%"}, {"frequency_cm-1": 119, "symmetry": "B3g", "kinetic_energy_and_motion": "Sr 56%, Ge 33%"}, {"frequency_cm-1": 121, "symmetry": "B2g", "kinetic_energy_and_motion": "Ge 56%, Sr 28%, Al 16%"}, {"frequency_cm-1": 142, "symmetry": "Ag", "kinetic_energy_and_motion": "Ge 91%"}, {"frequency_cm-1": 175, "symmetry": "B3g", "kinetic_energy_and_motion": "Al 84%, Sr 16%"}, {"frequency_cm-1": 301, "symmetry": "B2g", "kinetic_energy_and_motion": "Al 80%, Ge 20%; stretches Al–Ge"}, {"frequency_cm-1": 387, "symmetry": "Ag", "kinetic_energy_and_motion": "Al 97%; stretches Al–Ge"}], "optical_modes_by_where_symmetry_allows_them": {"Raman": "3Ag + 3B2g + 3B3g", "infrared": "3B1u + 3B2u + 3B3u"}}, "ground_state": {"method": "r²SCAN", "program": "dft", "energy_above_hull_meV_per_atom": 0, "magnetic_order": "none"}, "notes_on_the_results": {"notes": ["In r²SCAN the crystal has no gap, so any laser would be in resonance.", "A separate calculation of its harmonic spectrum, by frozen waves, found no imaginary mode at its own wavevectors."]}, "run_times": {"this_property": ["r²SCAN DFPT Γ-point phonons with their ground state (7 atoms, 480 k-points): 11 min on 16 vCPUs (AMD EPYC)."]}}